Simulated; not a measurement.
{"step": "N(CH3)2* → CH3NCH2* + H*", "face": "Ru(0001)", "about": "Part of a network of reactions for the thermal atomic layer deposition of Ru on itself. The slab was cut from the crystal at rev-vdW-DF2's lattice (a = 2.711, c = 4.276 Å), and is 6.4 Å thick, with its lowest 50% of atoms held. In rev-vdW-DF2's tests of this slab with Cl, CO and an adatom, a finer k-mesh than the energies' moved an energy of adsorption by up to 0.01 eV (0.5%), a wider cell (where the site was the same) by 0.01 eV (0.6%), and more held layers by 0.07 eV (3.3%), where the percentages are of those energies' mean size.", "method": "Plane-wave PAW DFT in our DFT code. rev-vdW-DF2 made the structures and vibrations, from starts that learned potentials proposed, and r²SCAN+rVV10, optB88-vdW and RPBE are single points on those structures. optB88-vdW is close kin to rev-vdW-DF2, so their agreement shows little, and RPBE has no dispersion, so it binds large fragments too weakly. A star marks what is adsorbed. Each fragment is alone in its cell on a clean face, where a film that grows is crowded and rough. Energies are electronic, with no zero-point energy unless they say so. The slab is Ru64, with its lowest 32 atoms held, in a cell of 1.02 nm² by 22.5 Å, with a dipole correction. Its k-mesh is 2×2 shifted for structures and 3×3 shifted for energies, which are extrapolated from a Gaussian smearing of 0.2 eV. Each energy had a search for lower electronic states. rev-vdW-DF2's also tested for a magnet, and the other methods have spin only where it found one. Wavenumbers are with the slab held still, so by the reduced mass the stretch of a bond to one of its atoms is too low, by up to about half where that atom is much the lighter. Reactants and products are each at their lowest found, and apart, from runs that aren't among those timed here. Atoms count as bonded within 1.22 times the sum of their covalent radii plus 0.1 Å, and hollows of different stacking aren't told apart.", "search": "The learned potential PET-MAD began 18 scans and 40 guesses with the bonds half made, and refined the lowest, which it also tried at 24 other places. Another learned potential climbed from 32 copies of the lowest tops. DFT tried 1 of the lowest paths, and a lower one may exist. Moves between sites and conformers are taken to be faster than the step. One calculator jumped between all these structures, which is the likely cause of any warning on its trajectory's energy.", "known_errors": ["Against 15 barriers of small molecules on Ru, Rh, Ir and NiAl, derived from measurements (three are those of functionals that match molecular beams, one of them RPBE), the mean absolute error was 0.41 eV (46% of the mean size) in rev-vdW-DF2, 0.50 (55%) in r²SCAN+rVV10, 0.35 (39%) in optB88-vdW and 0.16 (18%) in RPBE. On average rev-vdW-DF2 put the 7 from the gas 0.56 eV (77%) too low, the 5 splittings on the surface 0.29 eV (31%) too low and the 3 recombinations 0.28 eV (22%) too high. In rev-vdW-DF2, 29 differences between them of over 0.2 eV (0.87 on average) were 58% off, and 86% had the right sign. So rev-vdW-DF2 missed our pass mark (0.2 eV and 25%, with differences under 50% off and 85% right in sign). RPBE met it. Trends between faces are barely tested. No measured case had a halogen, a precursor or a large ligand, or was on Mo or a silicide.", "A random 162 steps were searched again on PET-MAD alone, about three times as hard and from another seed. In rev-vdW-DF2 its top was over 0.1 eV lower (about 14% of a typical barrier) in 24, and that much higher in 11. Only 10 of the lower ones were converged saddles that lead to the products, and those were at most 0.5 eV lower.", "As a test of the program alone, VASP made r²SCAN+rVV10 single points on the same structures for 1099 steps of smaller fragments without spin. Its barriers differed from our DFT code's by a mean 0.004 eV (0.6% of their mean size), and by at most 0.03."], "outcome": "The top is a saddle that was converged on DFT's forces, with a negative curvature along its mode. DFT relaxations from its two sides gave the structures before and after it. Those could stop at 0.05 eV/Å, so either may be a shelf and no true minimum.", "top_above_the_reactants_eV": {"rev-vdW-DF2": 0.41, "r²SCAN+rVV10": 0.44, "optB88-vdW": 0.49, "RPBE": 0.46, "range": "0.08 eV, 18% of their mean size (0.08 eV without RPBE)"}, "reaction_energy_eV": {"rev-vdW-DF2": -0.37, "r²SCAN+rVV10": -0.37, "optB88-vdW": -0.3, "RPBE": -0.29, "range": "0.08 eV, 24% of their mean size (0.07 eV without RPBE)", "signs": "agree"}, "rates": {"about": "By transition-state theory, at kT/h over the highest in free energy of the top and the two sides, with no tunnelling, diffusion or count of equivalent paths. Where two fragments meet, a constant is per site, and is to be multiplied by both coverages. The adsorbate's atoms vibrate harmonically on a rigid slab, with imaginary modes and those under 50 cm⁻¹ raised to that, which understates the entropy of what is loosely bound.", "°C": [200, 300, 400], "forward": {"rev-vdW-DF2_zero_point_change_to_the_top_eV": -0.13, "rev-vdW-DF2_prefactor_over_the_top_at_300_°C_per_s": "5.4e+12", "log10_rate_constant_per_s": {"rev-vdW-DF2": [9.7, 10.3, 10.7], "r²SCAN+rVV10": [9.4, 10.0, 10.5], "optB88-vdW": [8.9, 9.6, 10.1], "RPBE": [9.1, 9.8, 10.3], "range": [0.8, 0.7, 0.6], "range_without_RPBE": [0.8, 0.7, 0.6]}}, "backward": {"rev-vdW-DF2_zero_point_change_to_the_top_eV": 0.0, "rev-vdW-DF2_prefactor_over_the_top_at_300_°C_per_s": "1.4e+13", "log10_rate_constant_per_s": {"rev-vdW-DF2": [4.8, 6.3, 7.4], "r²SCAN+rVV10": [4.5, 6.0, 7.1], "optB88-vdW": [4.8, 6.3, 7.3], "RPBE": [5.1, 6.5, 7.6], "range": [0.6, 0.5, 0.5], "range_without_RPBE": [0.3, 0.3, 0.3]}}}, "in_rev-vdW-DF2": {"apart": {"N(CH3)2*": "N to 2 Ru", "CH3NCH2*": "C to 1 Ru; N to 2 Ru", "H*": "H to 3 Ru"}, "along_the_path": {"before": {"eV_against_the_top_on_the_structures_mesh": -0.43, "parting_C6–H7_Å": 1.12, "bonded": "N to 2 Ru"}, "top": {"eV_against_the_top_on_the_structures_mesh": 0.0, "parting_C6–H7_Å": 1.5, "bonded": "N to 2 Ru; C to 1 Ru; H to 1 Ru"}, "after": {"eV_against_the_top_on_the_structures_mesh": -0.74, "parting_C6–H7_Å": 2.62, "bonded": "N to 2 Ru; C to 1 Ru; H to 3 Ru"}}, "at_the_top": {"bonds_to_the_slab_Å": {"N5–Ru(s)": [2.12, 2.12], "C6–Ru(s)": [2.25], "H7–Ru(s)": [1.66]}, "own_bonds_Å": {"C1–H2": 1.1, "C1–H3": 1.1, "C1–H4": 1.1, "C1–N5": 1.47, "N5–C6": 1.46, "C6–H8": 1.1, "C6–H9": 1.11}, "bader_charge_e": -0.38, "bader_charges_e": {"C1": 0.31, "H2": 0.02, "H3": 0.01, "H4": 0.02, "N5": -0.96, "C6": 0.18, "H7": -0.01, "H8": 0.03, "H9": 0.03}, "work_function_eV": {"clean": 5.3, "with_it": 4.54}, "d_band_centre_of_the_bonded_atoms_when_clean_eV": -1.46, "largest_move_of_a_slab_atom_Å": 0.08, "wavenumbers_cm-1": "859i 127 158 179 203 233 273 381 415 613 804 903 1041 1067 1118 1154 1211 1379 1390 1406 1423 1902 2869 2873 2940 2942 2962", "structure_Å": "C1 0.00 0.00 2.82; H2 -0.90 0.13 3.44; H3 0.01 -1.04 2.43; H4 0.90 0.15 3.43; N5 -0.01 0.96 1.70; C6 -0.01 2.34 2.16; H7 0.55 3.59 1.57; H8 -0.98 2.64 2.61; H9 0.79 2.48 2.91; Ru(s) 1.31 0.77 0.05; Ru(s) -1.33 0.78 0.05; Ru(s) -0.02 3.16 0.07"}}, "run_times": ["a search for a fragment's poses with the learned potential PET-MAD (73 atoms): 588 s on 16 vCPUs (AMD EPYC).", "a search for a step's saddles with the learned potential PET-MAD (73 atoms): 755 s on 16 vCPUs (AMD EPYC).", "rev-vdW-DF2 search for a saddle and its ends in our DFT code, with the learned potential PET-MAD choosing the steps (73 atoms): 472 s on 16 vCPUs (AMD EPYC).", "rev-vdW-DF2 relaxation of a slab in our DFT code (64 atoms): 29 s on 16 vCPUs (AMD EPYC).", "rev-vdW-DF2 single point on a slab in our DFT code, with a search for lower electronic states, 3 runs (64 to 73 atoms): 16 to 310 s each on 16 vCPUs (AMD EPYC).", "r²SCAN+rVV10 single point on a slab in our DFT code, with a search for lower electronic states, 2 runs (64 to 73 atoms): 130 to 771 s each on 16 vCPUs (AMD EPYC, Intel Xeon).", "optB88-vdW single point on a slab in our DFT code, with a search for lower electronic states, 2 runs (64 to 73 atoms): 32 to 66 s each on 16 vCPUs (AMD EPYC).", "RPBE single point on a slab in our DFT code, with a search for lower electronic states, 2 runs (64 to 73 atoms): 24 to 41 s each on 16 vCPUs (AMD EPYC).", "searches for saddles and their ends with a learned potential, and not DFT (73 atoms): 21 s on one shared H100.", "rev-vdW-DF2 force constants of an adsorbate by finite differences in our DFT code, 2 runs (73 atoms): 279 to 503 s each on 16 vCPUs (AMD EPYC)."]}